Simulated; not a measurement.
{"kind": "a ferroelectric domain wall in a random alloy", "material": "Al₀.₅₈₃Y₀.₄₁₇N", "phase": "wurtzite (P6₃mc), whose non-polar parent has flat hexagonal layers. That phase is assumed, and needn't be the stable one, nor switch in practice", "condition": "on its own relaxed lattice", "wall": "180° wall on (21-30), an IDB* with a kink every 2½ cells, whose step moves those kinks", "method": "Plane-wave PAW DFT at 0 K, with no applied field and no zero-point energy, in the DFT code, whose builds are named with the runs below. The main method is r²SCAN+rVV10, on whose forces the structures were relaxed. The periodic cell has 216 sites and two walls, and is 30 Å long. It holds one random arrangement (number 3), with the guests spread evenly over the planes, and its lattice is the single domain's, relaxed in the host's shape. The wall's energy is the mean of four walls, from two cells in which the domains have changed places, so that the alloy's local preference for either domain cancels. One wall was then put at four places, 1.1 Å apart, which climbing elastic bands join. The learned potential PET-MAD proposed starts and steps. It relaxed 6 shaken copies of each single domain, 11 of each place of the wall and several starting paths for each band, and DFT tried the lowest. A copy of a single domain in which a row had reversed wasn't counted, though in a rich alloy one can be lower. The values in r²SCAN, PBEsol, LDA and HSE06 are single points on the main method's structures, stretched as each one's lattice of the pure host is, which tend to agree better than separate relaxations would. In a rich alloy the pure host's stretch leaves the other methods under stress. The DFT code's energies are on a shifted 2×2×1 k-mesh, at a cutoff of 540 eV (510 in HSE06). Its search for lower electronic states was on for each of those points, which were closed shells, without spin. Each step reverses only two columns, so its barrier goes by the few cations in those, and no mean is given.", "numerical_checks": "One arrangement in a small cell is only a sample. Along one series of AlScN the wall's energy strayed from a smooth trend by up to about 20%. Barriers hold only for the cell that is named, since in AlN eight lone defects' effects on one changed by 100% of their mean size, on average, in a cell of twice the area.", "series": ["The 180° wall on (21-30), an IDB* with a kink every 2½ cells, whose step moves those kinks, in AlN alloyed with Y, in arrangement 3, changing the share of its Al that is replaced", "The 180° wall on (21-30), an IDB* with a kink every 2½ cells, whose step moves those kinks, in AlN with about 42% of its Al replaced, in arrangement 3, changing the guests"], "lab_check": "No measured barrier or binding energy was found, nor any directly measured wall energy, so those are unchecked. The main method met five of six marks on walls' structure and gap, which were set beforehand. At GaN's (10-10) wall one domain's Ga layers lie 7.5 pm along c from the other's N layers, against a measured 8 ± 1 (7% less), and the wall expands by 4.7 pm, against 0 ± 4, which is the miss (1.7% of the planes' spacing; Labat et al., doi:10.1021/acsnano.5b03857). That plane is lower than (11-20), as is seen. The gap there is unchanged within 0.4%, where luminescence suggests a fall of 0.55% (arXiv:1607.04036). That met its mark only barely, so small changes of a gap shouldn't be trusted. In GaN with 31% Sc, the steps between facing columns are 2% larger for the metals, and 15% smaller for N, than those imaged in a film that its authors modelled at that share (arXiv:2312.08645).", "doubts": ["Some of these results are doubtful; see the notes after them."], "wall_energy_mJ_per_m2": {"r²SCAN+rVV10": 72, "r²SCAN": 70, "PBEsol": 71, "LDA": 73, "HSE06": 66}, "agreement": "The methods agree on the sign of the wall's energy, and span 10% of the largest value.", "frame": "The wall lies in the xy plane, with the domain A above it and B below, and a step moves it upwards, so that B grows. From the non-polar parent, A's cations are shifted against its anions towards +x, and B's towards −x, and at a 90° wall both towards +z as well. A row is a line of atoms along x.", "steps": [{"band": 1, "cations_in_the_rows_that_reverse": {"Al": 3, "Y": 1}, "barrier_upwards_and_downwards_eV": {"r²SCAN+rVV10": [0.714, 1.252], "r²SCAN": [0.733, 1.24], "PBEsol": [0.644, 1.098], "LDA": [0.656, 1.134], "HSE06": [0.723, 1.235]}}, {"band": 2, "cations_in_the_rows_that_reverse": {"Al": 2, "Y": 2}, "barrier_upwards_and_downwards_eV": {"r²SCAN+rVV10": [1.512, 0.535], "r²SCAN": [1.503, 0.556], "PBEsol": [1.288, 0.499], "LDA": [1.353, 0.512], "HSE06": [1.456, 0.556]}}, {"band": 3, "cations_in_the_rows_that_reverse": {"Y": 2, "Al": 2}, "barrier_upwards_and_downwards_eV": {"r²SCAN+rVV10": [0.733, 1.146], "r²SCAN": [0.746, 1.14], "PBEsol": [0.658, 0.979], "LDA": [0.686, 1.029], "HSE06": [0.732, 1.105]}}], "in_r²SCAN+rVV10": {"lattice_Å": {"a": 3.408, "c": 5.211}, "shift_between_the_domains_as_a_share_of_the_pure_host's": 0.92, "wall's_area_in_the_cell_Å2": 94.0, "pure_host's_wall_energy_mJ_per_m2": 292, "bonds_and_charges": {"about": "An ion's neighbours are the counter-ions within 1.27 times the mean of its three shortest bonds.", "in_a_single_domain": {"Y": {"ions_by_number_of_neighbours": {"4": 34, "5": 11}, "shortest_mean_longest_bond_Å": [2.131, 2.272, 2.825], "least_and_most_Bader_charge": [1.92, 2.03]}, "N": {"least_and_most_Bader_charge": [-2.49, -1.89]}, "Al": {"ions_by_number_of_neighbours": {"4": 63}, "shortest_mean_longest_bond_Å": [1.831, 1.934, 2.249], "least_and_most_Bader_charge": [2.45, 2.5]}}, "within_2.9_Å_of_the_walls": {"Y": {"ions_by_number_of_neighbours": {"4": 13, "5": 8}, "shortest_mean_longest_bond_Å": [2.131, 2.284, 2.835], "least_and_most_Bader_charge": [1.92, 2.03]}, "N": {"least_and_most_Bader_charge": [-2.45, -1.88]}, "Al": {"ions_by_number_of_neighbours": {"4": 27}, "shortest_mean_longest_bond_Å": [1.829, 1.93, 2.116], "least_and_most_Bader_charge": [2.46, 2.5]}}}}, "gap_on_the_k-mesh,_which_misses_Γ,_in_a_single_domain_and_with_the_walls_eV": {"r²SCAN+rVV10": [3.16, 3.13], "HSE06": [3.96, 3.9]}, "structure_in_r²SCAN+rVV10": {"about": "The atoms within 2.9 Å of the plane where the domains were joined, in Å.", "cell": [[10.422, 0.0, 0.0], [0.0, 9.016, 0.0], [0.049, 3.07, 30.116]], "atoms": ["N 7.925 2.859 -2.873", "Al 2.111 4.714 -2.604", "N 0.195 4.811 -2.641", "Al 7.504 4.696 -2.632", "N 5.638 4.653 -2.719", "Al -0.336 8.190 -1.839", "N 2.938 8.048 -1.829", "Al 4.799 8.457 -1.780", "N 8.234 8.107 -1.857", "Y 2.373 1.128 -1.438", "N 0.004 1.021 -1.395", "Y 7.407 1.102 -1.535", "N 4.869 1.320 -1.254", "Al -0.422 5.231 -0.903", "N 2.755 5.186 -0.885", "Y 5.011 5.298 -0.770", "N 8.008 5.353 -0.916", "Al 2.208 6.938 -0.442", "N 0.300 6.937 -0.541", "Al 7.532 7.123 -0.441", "N 5.653 7.388 -0.527", "Al 0.127 1.878 0.333", "N 1.979 1.614 0.665", "Al 5.327 1.899 0.547", "N 7.172 1.658 0.525", "Y 2.678 3.712 0.806", "N -0.200 3.793 0.398", "Y 7.828 3.780 0.651", "N 5.063 3.763 0.940", "Y 0.025 7.857 1.434", "N 2.514 7.620 1.539", "Y 5.342 7.792 1.629", "N 7.767 7.690 1.441", "Al 2.830 0.601 1.954", "N -0.677 0.961 1.729", "Al 7.934 0.585 1.810", "N 4.667 0.861 1.960", "Y 0.073 4.511 2.656", "N 2.307 4.479 2.810", "Al 5.414 4.488 2.688", "N 7.381 4.730 2.604"]}, "notes_on_the_results": {"doubts": ["As those two cells relaxed, 2 of their 108 rows moved by over a third of a reversal, so the walls aren't all flat."]}, "run_times": ["r²SCAN+rVV10 relaxation of the unit cell, with starts or steps proposed by the learned potential PET-MAD, and its Berry phases (4 atoms): 26 s on 8 vCPUs (AMD EPYC).", "r²SCAN+rVV10 relaxations and elastic bands of a clean wall in the DFT code, with starts or steps proposed by the learned potential PET-MAD (108 atoms): 710 s on 8 vCPUs (AMD EPYC).", "r²SCAN+rVV10 single points, with a search for lower electronic states (108 atoms): 142 s on 8 vCPUs (AMD EPYC).", "r²SCAN+rVV10 relaxations of the alloy's two single domains, in the DFT code, with starts or steps proposed by the learned potential PET-MAD (216 atoms): 612 s on 16 vCPUs (Intel Xeon).", "r²SCAN+rVV10 relaxations of the alloy with the wall at one place, in the DFT code, with starts or steps proposed by the learned potential PET-MAD, 5 runs (216 atoms): 276 to 561 s each on 16 vCPUs (AMD EPYC, Intel Xeon).", "r²SCAN+rVV10 elastic bands of one step of the wall, in the DFT code, with starts or steps proposed by the learned potential PET-MAD, 3 runs (216 atoms): 2,090 to 3,134 s each on 16 vCPUs (Intel Xeon).", "r²SCAN+rVV10 single points, with a search for lower electronic states (216 atoms): 1,553 s on 16 vCPUs (AMD EPYC).", "r²SCAN relaxation of the unit cell, with starts or steps proposed by the learned potential PET-MAD, and its Berry phases (4 atoms): 22 s on 8 vCPUs (AMD EPYC).", "r²SCAN single points, with a search for lower electronic states (216 atoms): 2,540 s on 16 vCPUs (Intel Xeon).", "PBEsol relaxation of the unit cell, with starts or steps proposed by the learned potential PET-MAD, and its Berry phases (4 atoms): 20 s on 8 vCPUs (AMD EPYC).", "PBEsol single points, with a search for lower electronic states (216 atoms): 338 s on 16 vCPUs (AMD EPYC).", "LDA relaxation of the unit cell, with starts or steps proposed by the learned potential PET-MAD, and its Berry phases (4 atoms): 17 s on 8 vCPUs (AMD EPYC).", "LDA single points, with a search for lower electronic states (216 atoms): 368 s on 16 vCPUs (Intel Xeon).", "HSE06 relaxation of the unit cell, with starts or steps proposed by the learned potential PET-MAD (4 atoms): 19 s on 8 vCPUs (AMD EPYC).", "HSE06 single points, with a search for lower electronic states (216 atoms): 11,927 s on 16 vCPUs (Intel Xeon)."]}